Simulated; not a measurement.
{"formula": "Ti6ZnSn", "space_group": "Pm-3", "property": "altermagnetism and spin splitting", "method": {"name": "r²SCAN", "program": "dft", "known_error": "Its classing of a given order agreed with a second analysis for all 137 antiferromagnets in our tests, so it is as sure as the calculated order and structure."}, "notes": ["In the calculated order, spins are opposed in half of the Ti–Ti pairs at 2.51 Å and in half at 2.64 Å. The real crystal's pattern can be another.", "The values leave out spin–orbit coupling."], "caution": "The crystal's structure or ground state is in some doubt; see the notes after the results.", "values": {"is_altermagnet": false, "largest_spin_moment_within_a_sphere_μB": 0.55}, "structure": {"cell": {"a": 5.149}, "sites": [["Ti", "6f", 0.244, 0, 0.5], ["Zn", "1a", 0, 0, 0], ["Sn", "1b", 0.5, 0.5, 0.5]], "relaxed_in": "r²SCAN", "starting_structure": "a calculated one from the Open Quantum Materials Database"}, "ground_state": {"method": "r²SCAN", "program": "dft", "energy_above_hull_meV_per_atom": 35, "magnetic_order": "antiferromagnetic"}, "notes_on_the_results": {"notes": ["It isn't an altermagnet, since a translation takes one spin's atoms to the other's, which makes the two spins' bands the same at every k-point. None of the orders that were searched is one.", "The remaining notes are on the crystal's structure and ground state.", "DFT often gives a metal weak moments that the real one lacks, so this one's may not be real.", "In its magnetic order, a distortion strains the crystal by up to 0.3%, which is averaged out in the structure that is given."]}}